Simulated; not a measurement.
{"formula": "KTlB2Cl8", "space_group": "R-3", "property": "refractive index and optical absorption", "method": {"name": "r²SCAN with spin–orbit coupling, by independent particles, with the shift that would give HSE06's gap without the coupling, and without excitons, local fields or phonons", "program": "dft", "known_error": "In our tests it missed 15 measured gaps of compounds of Tl, Pb or Bi by 0.4 eV on average, mostly too low, and eight refractive indices were 4% too high."}, "notes": ["Each transition is smeared by 0.1 eV, which limits how well an onset is placed.", "In our tests on five halides of Tl or Pb, HSE06's gap with the coupling was 0.4 to 1.0 eV narrower than the measured one.", "The remaining notes are on the crystal's structure and ground state.", "Without spin–orbit coupling, the gap in r²SCAN+rVV10 of a halide of Tl or Pb is typically about 10% too narrow.", "With spin–orbit coupling a gap in r²SCAN+rVV10 is usually too narrow, so it needn't be nearer the real one than the gap without."], "values": {"refractive_index_at_long_wavelengths": 1.75, "electronic_permittivity": 3.07, "refractive_index_at_589_nm": 1.78, "birefringence_at_long_wavelengths": 0.001, "birefringence_at_589_nm": 0.0, "abbe_number": 40, "onset_of_direct_absorption_at_1_per_μm_eV": 5.96, "onset_above_band_gap_eV": 0.06, "onset_of_direct_absorption_at_10_per_μm_eV": 5.98, "direct_absorption_at_589_nm_per_μm": 0, "efficiency_of_an_ideal_solar_cell_0.5_μm_thick_by_direct_absorption_percent": 0.0}, "structure": {"cell": {"a": 6.244, "c": 26.684}, "sites": [["K", "3a", 0, 0, 0], ["Tl", "3b", 0, 0, 0.5], ["B", "6c", 0, 0, 0.2413], ["Cl", "6c", 0, 0, 0.1722], ["Cl", "18f", 0.0247, 0.4274, 0.932]], "relaxed_in": "r²SCAN+rVV10", "starting_structure": "a calculated one from the Alexandria database"}, "ground_state": {"method": "r²SCAN+rVV10", "program": "dft", "energy_above_hull_meV_per_atom": 0, "magnetic_order": "none"}, "notes_on_the_results": {"notes": ["Every transition is moved up by 0.71 eV, which without the coupling would make the least direct gap 6.62 eV, as in HSE06. The coupling narrows r²SCAN's least direct gap by 0.67 eV, to 5.25 eV, which the shift makes 5.96 eV. It narrows r²SCAN's band gap by 0.70 eV, and the same change turns the 6.60 eV in HSE06 into 5.90 eV.", "Up to 13 eV, the mean ε₂, smoothed by 0.1 eV, has peaks of 2.7 at 6.2 eV, 3.1 at 7.8 eV, 4.1 at 9.0 eV and 5.0 at 12.3 eV.", "Without the coupling, by the same functional and shift, absorption would reach 1 per μm at 6.62 eV, which is 0.02 eV above its band gap of 6.60 eV; the index at 589 nm would be 1.77; the Abbe number would be 42.2; a film's efficiency would be 0.0%."]}, "run_times": {"this_property": ["r²SCAN single point, 2 runs (12 atoms): 10 s (32 k-points) and 28 s (196 k-points) on 4 vCPUs (Intel Xeon).", "r²SCAN single point with band energies, 3 runs (12 atoms, 32 k-points): from 15 s (bands at 15 k-points) to 35 s (bands at 52 k-points) on 4 vCPUs (Intel Xeon), summing to 77 s.", "HSE06 single point with band energies (12 atoms, 25 k-points, bands at 5 k-points): 20 s on 16 vCPUs (Intel Xeon).", "r²SCAN+SOC single point with band energies (12 atoms, 32 k-points, with a search for the band edges over many further k-points): 11 s on 16 vCPUs (Intel Xeon).", "r²SCAN+SOC single point with independent-particle optics (12 atoms, 81 k-points, 2,187-point k-mesh for the optics, 204 bands): 4.0 min on 16 vCPUs (AMD EPYC).", "r²SCAN single point with independent-particle optics (12 atoms, 81 k-points, 2,187-point k-mesh for the optics, 102 bands): 1.7 min on 16 vCPUs (Intel Xeon).", "r²SCAN single point with independent-particle optics (12 atoms, 81 k-points, 102 bands, k·p interpolation between the k-points): 47 s on 4 vCPUs (Intel Xeon).", "Together these used 1.8 vCPU-hours."]}}